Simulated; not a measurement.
{"formula": "Cu2(OH)3Cl", "space_group": "Pnma", "property": "lattice thermal conductivity", "of": {"temperature_K": 300}, "method": {"name": "the phonons' Boltzmann equation with three-phonon, four-phonon and isotope scattering but none by spins, and wave-like tunnelling between branches, on forces from r²SCAN", "program": "The DFT code, and phono3py 4.13, with our own scripts for the force constants, the four-phonon rates and the isotopes' scattering", "known_error": "In our test of r²SCAN near 300 K on 44 crystals that are bonded in three dimensions, it lay typically 13% above single crystals' measured values and 50% above polycrystals', and one in ten was off by a factor of 2. None of those was a metal or a magnet, or held hydrogen. Our first tests had four-phonon rates from the quartic constants alone. With this record's method, on r²SCAN's or r²SCAN+rVV10's forces from the DFT code, 68 crystals' conductivities near 300 K lay a median of 12% above their measured values, and missed them by a factor of 1.3 on average. Most of those have no molecular ion."}, "notes": ["The conductivity is a mean over directions, for the perfect lattice as it is at 0 K, whether or not that survives to this temperature.", "The force constants were fitted to the forces in 40 randomly displaced supercells, with Born charges found by perturbation theory with PBEsol+U, on the crystal as relaxed in that, with a U of 7 eV on Cu.", "The strongest bonds set the cubic forces' share, which says little of a loosely held atom.", "The carriers' medians are weighted by the heat that each mode carries, and that of the free path needn't be the product of the other two. These medians follow whichever modes still carry the heat, so more scattering can raise them.", "Branches are counted from the lowest at each wavevector.", "The phonons' mesh has 175 wavevectors, and a listed mode's share of the heat is that of all its equivalent wavevectors together. The modes nearest Γ also stand for the longer waves that the mesh misses, so their shares, and those of the lowest frequencies, depend on the mesh.", "Tunnelling between branches is in the conductivity, and is left out of the shares of the heat and of the medians.", "Hydrogen's zero-point motion is large, and its effect on the force constants is left out. In our test, r²SCAN gave LiH 1.5 times its measured conductivity, and NaH 3 times a pressed pellet's.", "An element's sites are numbered in the order in which the structure lists them.", "The heat capacity and the diffusivity too are the vibrations' alone.", "Wavevectors q are in the reciprocal axes of the conventional cell.", "The remaining notes are on the crystal's structure and ground state.", "r²SCAN can choose the wrong magnetic order, or give one to a crystal that really has none."], "caution": "The crystal's structure or ground state is in some doubt; see the notes after the results.", "values": {"conductivity_W_per_m_K": 4.0, "conductivity_by_axis_W_per_m_K": {"a": 5.2, "b": 3.9, "c": 2.9}, "isotopically_pure_conductivity_W_per_m_K": 4.0, "conductivity_in_100_nm_grains_W_per_m_K": 3.0, "conductivity_by_axis_within_one_100_nm_grain_W_per_m_K": {"a": 4.0, "b": 3.0, "c": 2.1}, "frequency_below_which_heat_is_carried_in_100_nm_grains_cm-1": {"50%": 65, "90%": 177}, "percent_of_heat_by_the_lowest_three_branches_in_100_nm_grains": 55, "lattice_thermal_diffusivity_mm2_per_s": 1.6, "isochoric_heat_capacity_MJ_per_m3_K": 2.49, "heat_carriers": {"median_free_path_nm": 28, "median_speed_km_per_s": 2.6, "median_lifetime_ps": 7.9, "percent_of_heat_capacity_that_carries_half_the_heat": 1.0}, "frequency_below_which_heat_is_carried_cm-1": {"50%": 58, "90%": 154}, "percent_of_heat_by_frequency_cm-1": {"0 to 25": 9, "25 to 50": 26, "50 to 75": 36, "75 to 100": 10, "100 to 125": 6, "125 to 150": 2, "150 to 175": 3, "175 to 200": 2, "200 to 225": 1, "over 225": 5}, "percent_of_heat_by_branch": {"1": 20, "2": 21, "3": 22, "4": 12, "5": 3, "6": 1, "7 to 108": 21}, "modes_that_carry_the_most_heat": [{"branch": 3, "at": "q = (1/7, 0, 1/5)", "equivalent_wavevectors": 4, "frequency_cm-1": 57, "speed_km_per_s": 5.3, "lifetime_ps": 15, "percent_of_heat": 4.3}, {"branch": 3, "at": "q = (1/7, 0, 0)", "equivalent_wavevectors": 2, "frequency_cm-1": 48, "speed_km_per_s": 5.8, "lifetime_ps": 17, "percent_of_heat": 3.4}, {"branch": 2, "at": "q = (1/7, 1/5, 1/5)", "equivalent_wavevectors": 8, "frequency_cm-1": 47, "speed_km_per_s": 3.6, "lifetime_ps": 12, "percent_of_heat": 3.0}, {"branch": 3, "at": "q = (1/7, 1/5, 0)", "equivalent_wavevectors": 4, "frequency_cm-1": 61, "speed_km_per_s": 4.5, "lifetime_ps": 11, "percent_of_heat": 2.5}, {"branch": 4, "at": "q = (1/7, 1/5, 1/5)", "equivalent_wavevectors": 8, "frequency_cm-1": 74, "speed_km_per_s": 4.0, "lifetime_ps": 7.6, "percent_of_heat": 2.4}, {"branch": 4, "at": "q = (0, 1/5, 1/5)", "equivalent_wavevectors": 4, "frequency_cm-1": 68, "speed_km_per_s": 4.9, "lifetime_ps": 7.9, "percent_of_heat": 2.2}, {"branch": 2, "at": "q = (0, 0, 1/5)", "equivalent_wavevectors": 2, "frequency_cm-1": 24, "speed_km_per_s": 3.2, "lifetime_ps": 40, "percent_of_heat": 2.2}, {"branch": 1, "at": "q = (1/7, 0, 1/5)", "equivalent_wavevectors": 4, "frequency_cm-1": 27, "speed_km_per_s": 2.8, "lifetime_ps": 26, "percent_of_heat": 2.1}], "heat_capacity_weighted_anharmonic_linewidth_percent_of_frequency": 2.5, "cubic_forces_at_classical_thermal_displacements_percent_of_harmonic": 20, "four_phonon_percent_of_heat_carrying_phonons_scattering": 13, "tunnelling_percent_of_conductivity": 8}, "structure": {"cell": {"a": 6.015, "b": 6.902, "c": 9.066}, "sites": [["Cu", "4a", 0, 0, 0], ["Cu", "4c", 0.1865, 0.25, 0.2568], ["O", "4c", 0.144, 0.25, 0.9941], ["O", "8d", 0.0626, 0.5679, 0.7894], ["H", "4c", 0.2944, 0.25, 0.9545], ["H", "8d", 0.0765, 0.0459, 0.7253], ["Cl", "4c", 0.1408, 0.25, 0.5617]], "relaxed_in": "r²SCAN", "starting_structure": "a measured one from the Crystallography Open Database"}, "ground_state": {"method": "r²SCAN", "program": "dft", "energy_above_hull_meV_per_atom": 0, "magnetic_order": "antiferromagnetic"}, "notes_on_the_results": {"notes": ["The isotopes' scattering is by Tamura's formula, with each atom's density of modes from our own sum over 9,259 wavevectors, in place of phono3py's widths.", "The four-phonon rates are our own sum of the golden rule. Beside the quartic constants, their amplitude has the cubic ones in second order, which cancel much of the quartic term where stiff bonds swing.", "Resonances, which the three-phonon rates already count, are subtracted from the four-phonon ones, and a rate that then falls below zero is set to zero.", "The forces are those of the antiferromagnetic state that was calculated, at 0 K. Its spins then have less symmetry than the crystal, so the fit averages the force constants over their domains, and misses the harmonic forces by 1.4%. Heat that the spins carry is left out, and so is their scattering of phonons. That scattering would lower the lattice's part, above all where the spins are disordered. In our test at 300 K, MnF₂, MnO and MnTe, and NiO and Fe₂O₃ with a U, came out at 0.7 to 1.4 times their measured conductivities, but Cr₂O₃ at 3.4 times.", "The conductivity would be 16% higher without four-phonon scattering, and unchanged in the relaxation-time approximation.", "Our own correction for the longest sound waves, which phono3py's mesh samples poorly, gives 14% of the conductivity.", "The grains' walls are taken to scatter every phonon. The conductivity in grains includes 0.34 W/(m K) of tunnelling, which was calculated again with the walls' scattering added to the modes' widths. The values by axis within one grain include tunnelling.", "Tunnelling isn't calculated again for the mean values without four-phonon scattering and with one isotope of each element, but is held at 0.33 W/(m K).", "By the fitted force constants, the lowest optical mode at Γ is 63 cm⁻¹, moving the atoms mostly along a, with 70% of its kinetic energy on Cu (70% on Cu2) and 27% on O (25% on O2); and the lowest mode of the waves that double the cell, at q = (0, 0, 1/2), is 40 cm⁻¹, moving the atoms mostly along a, with 60% of its kinetic energy on Cu (37% on Cu2 and 23% on Cu1), 24% on O (17% on O2) and 15% on Cl. Under 40 cm⁻¹ the fit can be off by tens of cm⁻¹, and can hide a weak instability. A mode can be low because its atoms are heavy, so these shares needn't show which atom is held most loosely.", "A separate calculation of its harmonic spectrum, by frozen waves, found no imaginary mode at its own wavevectors.", "The remaining notes are on the crystal's structure and ground state.", "In its magnetic order, a distortion shifts atoms by up to 0.02 Å, which is averaged out in the structure that is given.", "Without a U, the gap in r²SCAN of a compound with moments on an open d shell can be several times too narrow."]}, "run_times": {"this_property": ["Drawing of randomly displaced supercells: 3 s on 4 vCPUs (AMD EPYC).", "r²SCAN single point, 44 runs (spin-polarised): from 27 s (108 atoms, 2×2×2 k-mesh) to 5.2 min (180 atoms, 12 k-points) on 16 vCPUs (Intel Xeon), summing to 62 min.", "PBEsol+U single point, 2 runs (36 atoms, 24 k-points, spin-polarised): 41 to 44 s each on 4 vCPUs (Intel Xeon).", "PBEsol+U single point (36 atoms, 96 k-points, spin-polarised): 96 s on 16 vCPUs (Intel Xeon).", "PBEsol+U search for the lowest filling of the orbitals (36 atoms, 8 k-points, spin-polarised, light settings): 2.0 min on 4 vCPUs (Intel Xeon).", "PBEsol+U relaxation (36 atoms, 24 k-points, spin-polarised, 6 steps): 39 s on 16 vCPUs (Intel Xeon).", "PBEsol+U single point with band energies, 2 runs (36 atoms, 96 k-points, spin-polarised): 41 s (bands at 42 k-points) and 1.7 min (bands at 68 k-points) on 16 vCPUs (Intel Xeon).", "PBEsol+U DFPT permittivity and Born charges with their ground state (36 atoms, 54 k-points, further k-points of its own for the field's response, spin-polarised): 5.8 min on 16 vCPUs (Intel Xeon).", "phono3py and our own script, phonon Boltzmann transport with three-phonon scattering and randomly sampled four-phonon processes, after a fit of force constants to given forces (36 atoms, 175 three-phonon q-points): 30 min on 16 vCPUs (AMD EPYC).", "Together these used 28 vCPU-hours."]}}